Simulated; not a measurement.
{"formula": "Ba3CaRu2O9", "space_group": "P6_3/mmc", "property": "refractive index and optical absorption", "method": {"name": "r²SCAN by independent particles, moved to HSE06's gap, without excitons, local fields, phonons or spin–orbit coupling", "program": "dft", "known_error": "We have no test on magnets, and in our tests on 54 other crystals with direct gaps over 1.2 eV, it missed the refractive index measured below the gap by 3% on average."}, "notes": ["In a magnet one shift for all transitions is crude, and those within an ion's own shell, which colour many such crystals, are missing.", "The onsets share the error of HSE06's gap. In our one test on a magnet of a 4d or 5d metal HSE06's gap was about 2 eV wider than the measured one, and in 44 magnetic insulators of 3d metals it missed by 0.7 eV on average.", "The remaining notes are on the crystal's structure and ground state.", "r²SCAN can choose the wrong magnetic order, or give one to a crystal that really has none."], "caution": "The crystal's structure or ground state is in some doubt; see the notes after the results.", "values": {"refractive_index_at_long_wavelengths": 2.25, "electronic_permittivity": 5.05, "refractive_index_at_589_nm": 2.4, "refractive_index_at_589_nm_by_polarisation": {"across c": 2.32, "along c": 2.57}, "birefringence_at_long_wavelengths": 0.141, "birefringence_at_589_nm": 0.253, "abbe_number": null, "onset_of_direct_absorption_at_1_per_μm_eV": 2.82, "onset_above_band_gap_eV": 0.08, "onset_of_direct_absorption_at_10_per_μm_eV": 3.01, "direct_absorption_at_589_nm_per_μm": 0, "efficiency_of_an_ideal_solar_cell_0.5_μm_thick_by_direct_absorption_percent": 6.8}, "structure": {"cell": {"a": 5.906, "c": 14.592}, "sites": [["Ba", "2b", 0, 0, 0.25], ["Ba", "4f", "1/3", "2/3", 0.0954], ["Ca", "2a", 0, 0, 0], ["Ru", "4f", "1/3", "2/3", 0.6585], ["O", "6h", 0.5155, 0.031, 0.25], ["O", "12k", 0.1779, 0.3558, 0.5896]], "relaxed_in": "r²SCAN", "starting_structure": "a measured one from the Crystallography Open Database"}, "ground_state": {"method": "r²SCAN", "program": "dft", "energy_above_hull_meV_per_atom": 0, "magnetic_order": "antiferromagnetic"}, "notes_on_the_results": {"notes": ["Every transition is moved up by 1.31 eV, which makes the least direct gap 2.74 eV, as in HSE06. That is also its band gap.", "The transition across r²SCAN's least direct gap, at M, is forbidden or nearly so: its Kane energy 2|p|²/m is under 0.01 eV. No transition at that point up to 3.0 eV higher has a mean Kane energy of 1 eV.", "The polarisations' onsets lie close together: their spread, from where one reaches 1 per μm to where all do, is 0.03 eV.", "Up to 10 eV, the mean ε₂, smoothed, has 6 peaks, of which the lowest in energy and the most prominent are 6.0 at 3.2 eV, 4.1 at 4.5 eV, 6.4 at 7.0 eV and 7.6 at 8.9 eV.", "The mean index rises by 0.1955 from 656 to 486 nm, for an Abbe number of 7.2, which doesn't count, since the crystal absorbs at or near those wavelengths.", "Sunlight (AM1.5G) offers 3.6 mA/cm² above the band gap of 2.74 eV, of which a film 500 nm thick on a mirror, with no reflection at its front, absorbs 3.0. With only the radiative loss of a perfect absorber with that gap, a film's efficiency would be 6.8%.", "The remaining notes are on the crystal's structure and ground state.", "Without a U, the gap in r²SCAN of a compound with moments on an open d shell can be several times too narrow.", "The ground state leaves out spin–orbit coupling, which is strong on Ru, and can change or remove the moments, and with them the order and any gap."]}, "run_times": {"this_property": ["HSE06 single point with band energies (30 atoms, 32 k-points, bands at 2 k-points, spin-polarised): 2.5 min on 16 vCPUs (AMD EPYC).", "r²SCAN single point with independent-particle optics, 2 runs (30 atoms, 147 k-points, spin-polarised): 66 s (1 k-point for the optics, 99 empty bands) and 22 min (153 empty bands) on 16 vCPUs (AMD EPYC).", "Together these used 7.0 vCPU-hours."]}}